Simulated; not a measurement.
{"formula": "Li3Sb", "space_group": "P6_3/mmc", "property": "infrared spectrum", "method": {"name": "r²SCAN, from the harmonic vibrations at Γ and the Born charges", "program": "dft", "known_error": "In our tests of r²SCAN on 200 measured infrared and Raman lines of 41 crystals, half of the frequencies were within 1.6% and nine in ten within 7%, soft ones worst, but no intensity was compared with a measurement."}, "notes": ["Only a few kinds of bond are examined in naming a mode's motion, so it may also stretch others.", "The lines are at their harmonic, transverse frequencies. Stability away from Γ wasn't calculated. Intensities are areas, averaged over directions and for a mole of the formula as it's written. A relative one has the largest as 100, and is null where symmetry forbids the line. Brackets give the direction of the field that is absorbed. Only the main shares of the kinetic energy are given.", "The values leave out spin–orbit coupling.", "The remaining notes are on the crystal's structure and ground state.", "With spin–orbit coupling a gap in r²SCAN is usually too narrow, so it needn't be nearer the real one than the gap without."], "caution": "The crystal's structure or ground state is in some doubt; see the notes after the results.", "values": {"infrared_active_lines": 4, "strongest_line_cm-1": 216, "its_intensity_km_per_mol": 584, "total_intensity_km_per_mol": 1163, "highest_polar_longitudinal_frequency_cm-1": 410, "lines": [{"frequency_cm-1": 58, "symmetry": "E2g", "relative_intensity": null, "raman_active": true, "kinetic_energy": "Sb 93%"}, {"frequency_cm-1": 106, "symmetry": "B1g", "relative_intensity": null, "raman_active": false, "kinetic_energy": "Sb 96%"}, {"frequency_cm-1": 142, "symmetry": "A2u (∥ c)", "relative_intensity": 7, "raman_active": false, "kinetic_energy": "Li 94%"}, {"frequency_cm-1": 162, "symmetry": "B1g", "relative_intensity": null, "raman_active": false, "kinetic_energy": "Li 97%"}, {"frequency_cm-1": 194, "symmetry": "E2u", "relative_intensity": null, "raman_active": false, "kinetic_energy": "Li 100%"}, {"frequency_cm-1": 216, "symmetry": "E1u (⊥ c)", "relative_intensity": 100, "raman_active": false, "kinetic_energy": "Li 88%", "motion": "stretches Li–Sb"}, {"frequency_cm-1": 260, "symmetry": "E1g", "relative_intensity": null, "raman_active": true, "kinetic_energy": "Li 100%"}, {"frequency_cm-1": 262, "symmetry": "E2g", "relative_intensity": null, "raman_active": true, "kinetic_energy": "Li 96%", "motion": "stretches Li–Sb"}, {"frequency_cm-1": 277, "symmetry": "A2u (∥ c)", "relative_intensity": 58, "raman_active": false, "kinetic_energy": "Li 92%", "motion": "stretches Li–Sb"}, {"frequency_cm-1": 303, "symmetry": "B1g", "relative_intensity": null, "raman_active": false, "kinetic_energy": "Li 99%", "motion": "stretches Li–Sb"}, {"frequency_cm-1": 394, "symmetry": "A1g", "relative_intensity": null, "raman_active": true, "kinetic_energy": "Li 100%", "motion": "stretches Li–Sb"}, {"frequency_cm-1": 396, "symmetry": "E1u (⊥ c)", "relative_intensity": 34, "raman_active": false, "kinetic_energy": "Li 98%", "motion": "stretches Li–Sb"}, {"frequency_cm-1": 397, "symmetry": "E2g", "relative_intensity": null, "raman_active": true, "kinetic_energy": "Li 97%", "motion": "stretches Li–Sb"}, {"frequency_cm-1": 427, "symmetry": "B2u", "relative_intensity": null, "raman_active": false, "kinetic_energy": "Li 100%", "motion": "stretches Li–Sb"}]}, "structure": {"cell": {"a": 4.679, "c": 8.329}, "sites": [["Li", "2b", 0, 0, 0.25], ["Li", "4f", "1/3", "2/3", 0.5877], ["Sb", "2c", "1/3", "2/3", 0.25]], "relaxed_in": "r²SCAN", "starting_structure": "a measured one from the Crystallography Open Database"}, "ground_state": {"method": "r²SCAN", "program": "dft", "energy_above_hull_meV_per_atom": 0, "magnetic_order": "none"}, "notes_on_the_results": {"notes": ["By symmetry, the optical modes are A1g + E1g + 3E2g, seen in Raman spectra alone; 2A2u + 2E1u, seen in infrared spectra alone; and 3B1g + B2u + E2u, seen in neither.", "The Born charges, as means over directions and each element's atoms, are 0.86 for Li and −2.59 for Sb. A line's dipole needn't follow from the mean Born charges, since their principal values run from 0.33 to 1.06 for Li.", "The remaining notes are on the crystal's structure and ground state.", "Without spin–orbit coupling, a narrow gap in r²SCAN of a compound of Sb, Te, Hg or Tl can be too wide as well as too narrow."]}, "run_times": {"this_property": ["r²SCAN DFPT Γ-point phonons, permittivity and Born charges with their ground state (8 atoms, 144 k-points, 320-point k-mesh for the density and further k-points of its own for the field's response): 17 s on 16 vCPUs (AMD EPYC)."]}}